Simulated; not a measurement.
{"formula": "SnP2S6", "space_group": "R3", "property": "relaxed structure and ground state", "method": {"name": "revPBE+D3", "program": "dft", "in_general": "The crystal is relaxed with density functional theory in a plane-wave PAW code, using revPBE+D3, with spin. That is revPBE, a GGA functional, with the D3(BJ) correction for dispersion forces. DFT starts from a learned potential's guess (PET-MAD or PET-OMat) where that lies near the starting structure, and from the starting structure too where the guess goes far. A few collinear magnetic orders are tried wherever a moment survives, and the relaxation keeps the starting symmetry unless such an order lowers it. All this is at 0 K, for perfectly ordered crystals, without zero-point energy, spin–orbit coupling or a Hubbard U."}, "structure": {"cell": {"a": 5.937, "c": 18.59}, "sites": [["Sn", "3a", 0, 0, 0], ["P", "3a", 0, 0, 0.2724], ["P", "3a", 0, 0, 0.3918], ["S", "9b", -0.0002, 0.3403, 0.0876], ["S", "9b", 0.0005, 0.6631, 0.9111]], "relaxed_in": "revPBE+D3", "starting_structure": "a calculated one from the Materials Project", "before_relaxation": {"space_group": "R3", "cell": {"a": 6.059, "c": 20.255}, "sites": [["Sn", "3a", 0, 0, 0], ["P", "3a", 0, 0, 0.2782], ["P", "3a", 0, 0, 0.3877], ["S", "9b", 0.0183, 0.3397, 0.0816], ["S", "9b", 0.0191, 0.6808, 0.9179]]}}, "values": {"volume_Å3_per_atom": 21.02, "density_g_per_cm3": 3.27, "formation_energy_eV_per_atom": -0.32, "band_gap_eV": 1.28, "least_direct_gap_eV": 1.37, "magnetic_order": "none"}, "notes_on_the_results": {"notes": ["Relaxed SnP₂S₆: space group R3, 9 atoms in the primitive cell, 21.02 Å³ per atom, 3.27 g/cm³", "Neighbours: Sn has 6 S at 2.60 Å [SnS₆ octahedron, angles 84 to 96°]. P1 has 3 S at 2.03 Å and 1 P at 2.22 Å. P2 has 3 S at 2.03 Å and 1 P at 2.22 Å. S1 has 1 P at 2.03 Å and 1 Sn at 2.60 Å (P–S–Sn 101°). S2 has 1 P at 2.03 Å and 1 Sn at 2.60 Å (P–S–Sn 102°).", "The strongest bonds, judged by their lengths, form layers, and the shortest contact between those is S–S at 3.51 Å.", "Formation energy: −0.320 eV per atom, from white Sn (space group I4_1/amd; revPBE+D3 puts this form 96 meV per atom lower than grey Sn), black P (space group Cmce; measured enthalpies usually start from red P or else from white P, which lies higher) and orthorhombic S₈ (space group Fddd).", "Magnetism: no moments survive from a start with parallel spins.", "Band gap (revPBE+D3): 1.28 eV, indirect, from a point near k = (0.65, −0.33, 0.29) to Γ. The least direct gap is 1.37 eV, at a point near k = (0.65, −0.33, 0.29). Here k is in the reciprocal axes of the conventional cell."]}, "run_times": {"this_calculation": ["revPBE+D3 single point (9 atoms, 50 k-points, spin-polarised): 5 s on 4 vCPUs (AMD EPYC).", "revPBE+D3 relaxation, 3 runs (9 atoms): from 5 s (4×4×4 k-mesh, 4 steps) to 7 s (50 k-points, 8 steps) on 4 vCPUs (AMD EPYC), summing to 18 s.", "revPBE+D3 single point with band energies, 5 runs (9 atoms, 4×4×4 k-mesh): from 4 s (bands at 15 k-points) to 7 s (bands at 68 k-points) on 4 vCPUs (AMD EPYC), summing to 25 s.", "s-dftd3, D3 dispersion energies at several volumes (9 atoms): 1 s on 4 vCPUs (AMD EPYC).", "Together these used 3.3 vCPU-minutes."]}}